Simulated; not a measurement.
{"step": "OH* → H* + O*", "face": "IrSi(011)", "about": "Part of a network of reactions for the thermal atomic layer deposition of IrSi on itself. The slab was cut from the crystal at rev-vdW-DF2's lattice (a = 5.556, b = 3.295, c = 6.265 Å), and is 7.4 Å thick, with its lowest 50% of atoms held and Si outermost. In rev-vdW-DF2 it had the lowest surface energy, by only 1 to 3%, of 38 endings of 9 low-index faces that aren't polar, each in its smallest cell, at chemical potentials midway between those of the film's equilibria with its two neighbouring solids. In rev-vdW-DF2's tests of this slab with Cl, CO and an adatom, a finer k-mesh than the energies' moved an energy of adsorption by up to 0.03 eV (1.6%), and more held layers by 0.07 eV (4.1%), where the percentages are of those energies' mean size.", "method": "Plane-wave PAW DFT in our DFT code. rev-vdW-DF2 made the structures and vibrations, from starts that learned potentials proposed, and r²SCAN+rVV10, optB88-vdW and RPBE are single points on those structures. optB88-vdW is close kin to rev-vdW-DF2, so their agreement shows little, and RPBE has no dispersion, so it binds large fragments too weakly. A star marks what is adsorbed. Each fragment is alone in its cell on a clean face, where a film that grows is crowded and rough. Energies are electronic, with no zero-point energy unless they say so. The slab is Ir48Si48, with its lowest 48 atoms held, in a cell of 1.57 nm² by 22.5 Å, with a dipole correction. Its k-mesh is 2×2 shifted for structures and 2×2 shifted for energies, which are extrapolated from a Gaussian smearing of 0.2 eV. Each energy had a search for lower electronic states. rev-vdW-DF2's also tested for a magnet, and the other methods have spin only where it found one. Wavenumbers are with the slab held still, so by the reduced mass the stretch of a bond to one of its atoms is too low, by up to about half where that atom is much the lighter. Reactants and products are each at their lowest found, and apart, from runs that aren't among those timed here. Atoms count as bonded within 1.22 times the sum of their covalent radii plus 0.1 Å, and hollows of different stacking aren't told apart.", "search": "The learned potential PET-MAD began 18 scans and 40 guesses with the bonds half made, and refined the lowest, which it also tried at 24 other places. Another learned potential climbed from 32 copies of the lowest tops. DFT tried 3 of the lowest paths, and a lower one may exist. Moves between sites and conformers are taken to be faster than the step. One calculator jumped between all these structures, which is the likely cause of any warning on its trajectory's energy.", "known_errors": ["Against 15 barriers of small molecules on Ru, Rh, Ir and NiAl, derived from measurements (three are those of functionals that match molecular beams, one of them RPBE), the mean absolute error was 0.41 eV (46% of the mean size) in rev-vdW-DF2, 0.50 (55%) in r²SCAN+rVV10, 0.35 (39%) in optB88-vdW and 0.16 (18%) in RPBE. On average rev-vdW-DF2 put the 7 from the gas 0.56 eV (77%) too low, the 5 splittings on the surface 0.29 eV (31%) too low and the 3 recombinations 0.28 eV (22%) too high. In rev-vdW-DF2, 29 differences between them of over 0.2 eV (0.87 on average) were 58% off, and 86% had the right sign. So rev-vdW-DF2 missed our pass mark (0.2 eV and 25%, with differences under 50% off and 85% right in sign). RPBE met it. Trends between faces are barely tested. No measured case had a halogen, a precursor or a large ligand, or was on Mo or a silicide.", "A random 162 steps were searched again on PET-MAD alone, about three times as hard and from another seed. In rev-vdW-DF2 its top was over 0.1 eV lower (about 14% of a typical barrier) in 24, and that much higher in 11. Only 10 of the lower ones were converged saddles that lead to the products, and those were at most 0.5 eV lower.", "As a test of the program alone, VASP made r²SCAN+rVV10 single points on the same structures for 1099 steps of smaller fragments without spin. Its barriers differed from our DFT code's by a mean 0.004 eV (0.6% of their mean size), and by at most 0.03."], "outcome": "The top is a saddle that was converged on DFT's forces, with a negative curvature along its mode. DFT relaxations from its two sides gave the structures before and after it. Those could stop at 0.05 eV/Å, so either may be a shelf and no true minimum.", "top_above_the_reactants_eV": {"rev-vdW-DF2": 1.43, "r²SCAN+rVV10": 1.53, "optB88-vdW": 1.46, "RPBE": 1.49, "range": "0.10 eV, 7% of their mean size (0.10 eV without RPBE)"}, "reaction_energy_eV": {"rev-vdW-DF2": 1.06, "r²SCAN+rVV10": 1.05, "optB88-vdW": 1.09, "RPBE": 1.2, "range": "0.15 eV, 14% of their mean size (0.04 eV without RPBE)", "signs": "agree"}, "rates": {"about": "By transition-state theory, at kT/h over the highest in free energy of the top and the two sides, with no tunnelling, diffusion or count of equivalent paths. Where two fragments meet, a constant is per site, and is to be multiplied by both coverages. The adsorbate's atoms vibrate harmonically on a rigid slab, with imaginary modes and those under 50 cm⁻¹ raised to that, which understates the entropy of what is loosely bound.", "°C": [200, 300, 400], "forward": {"rev-vdW-DF2_zero_point_change_to_the_top_eV": -0.16, "rev-vdW-DF2_prefactor_over_the_top_at_300_°C_per_s": "3.1e+12", "log10_rate_constant_per_s": {"rev-vdW-DF2": [-1.1, 1.3, 3.0], "r²SCAN+rVV10": [-2.2, 0.4, 2.2], "optB88-vdW": [-1.4, 1.0, 2.7], "RPBE": [-1.8, 0.7, 2.5], "range": [1.1, 0.9, 0.8], "range_without_RPBE": [1.1, 0.9, 0.8]}}, "backward": {"rev-vdW-DF2_zero_point_change_to_the_top_eV": -0.06, "rev-vdW-DF2_prefactor_over_the_top_at_300_°C_per_s": "7.3e+12", "log10_rate_constant_per_s": {"rev-vdW-DF2": [9.6, 10.2, 10.6], "r²SCAN+rVV10": [8.3, 9.1, 9.7], "optB88-vdW": [9.5, 10.1, 10.5], "RPBE": [10.4, 10.9, 11.2], "range": [2.1, 1.8, 1.5], "range_without_RPBE": [1.3, 1.1, 0.9]}}}, "in_rev-vdW-DF2": {"apart": {"OH*": "O to 1 Si", "H*": "H to 1 Ir", "O*": "O to 1 Ir and 1 Si"}, "along_the_path": {"before": {"eV_against_the_top_on_the_structures_mesh": -1.42, "parting_O1–H2_Å": 0.97, "bonded": "O to 1 Si"}, "top": {"eV_against_the_top_on_the_structures_mesh": 0.0, "parting_O1–H2_Å": 1.57, "bonded": "O to 1 Si; H to 1 Ir"}, "after": {"eV_against_the_top_on_the_structures_mesh": -0.27, "parting_O1–H2_Å": 2.66, "bonded": "O to 1 Si; H to 1 Ir"}}, "at_the_top": {"bonds_to_the_slab_Å": {"O1–Si(s)": [1.6], "H2–Ir(s)": [1.74]}, "bader_charge_e": -1.14, "bader_charges_e": {"O1": -1.29, "H2": 0.15}, "work_function_eV": {"clean": 4.95, "with_it": 5.4}, "d_band_centre_of_the_bonded_atoms_when_clean_eV": -2.08, "largest_move_of_a_slab_atom_Å": 0.28, "wavenumbers_cm-1": "807i 144 299 657 791 1252", "structure_Å": "O1 0.00 0.00 1.74; H2 1.13 0.61 0.83; Si(s) -0.60 -0.15 0.27; Ir(s) 1.36 1.03 -0.85"}}, "run_times": ["a search for a fragment's poses with the learned potential PET-MAD (98 atoms): 213 s on 16 vCPUs (Intel Xeon).", "a search for a step's saddles with the learned potential PET-MAD (98 atoms): 664 s on 16 vCPUs (Intel Xeon).", "rev-vdW-DF2 search for a saddle and its ends in our DFT code, with the learned potential PET-MAD choosing the steps (98 atoms): 973 s on 16 vCPUs (AMD EPYC).", "rev-vdW-DF2 relaxation of a slab in our DFT code (96 atoms): 55 s on 16 vCPUs (AMD EPYC).", "rev-vdW-DF2 single point on a slab in our DFT code, with a search for lower electronic states, 3 runs (96 to 98 atoms): 24 to 394 s each on 16 vCPUs (AMD EPYC).", "r²SCAN+rVV10 single point on a slab in our DFT code, with a search for lower electronic states, 2 runs (96 to 98 atoms): 111 to 126 s each on 16 vCPUs (AMD EPYC).", "optB88-vdW single point on a slab in our DFT code, with a search for lower electronic states, 2 runs (96 to 98 atoms): 24 to 38 s each on 16 vCPUs (AMD EPYC).", "RPBE single point on a slab in our DFT code, with a search for lower electronic states, 2 runs (96 to 98 atoms): 22 to 50 s each on 16 vCPUs (AMD EPYC, Intel Xeon).", "searches for saddles and their ends with a learned potential, and not DFT (98 atoms): 26 s on one shared H100.", "rev-vdW-DF2 force constants of an adsorbate by finite differences in our DFT code (98 atoms): 213 s on 16 vCPUs (AMD EPYC)."]}